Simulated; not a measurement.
{"formula": "Sc3PN", "space_group": "Cmcm", "property": "plasma frequency and Fermi velocity", "method": {"name": "r²SCAN", "program": "The DFT code and BoltzTraP2 26.3.1", "known_error": "In our tests on 28 metals, its plasma frequencies missed the measured ones by 13% in the median and were mostly too high, most of all in the magnets Fe and FeSn, at 1.7 and 2.6 times the measured."}, "notes": ["BoltzTraP2 interpolated the bands from 308 irreducible k-points. The sums over the Fermi surface are at 300 K, without spin–orbit coupling. The plasma frequency is Drude's, unscreened. All electrons are taken to have one mean free path λ, which isn't calculated. Correlations that make electrons heavier are left out.", "These are the figures of the magnetic order that is given, and can change much with that order."], "structure": {"cell": {"a": 3.459, "b": 10.921, "c": 8.33}, "sites": [["Sc", "4c", 0, 0.0625, 0.25], ["Sc", "8f", 0, 0.3706, 0.0525], ["P", "4c", 0, 0.7461, 0.25], ["N", "4a", 0, 0, 0]], "relaxed_in": "r²SCAN", "starting_structure": "a calculated one, made by putting other elements into a structure from the Materials Project or the Crystallography Open Database and relaxing it with the learned potential PET-OMat"}, "values": {"plasma_frequency_eV": 2.37, "rms_fermi_velocity_1e5_m_per_s": 2.66, "resistivity_times_mean_free_path_1e-16_ohm_m2": 23.7, "lowest_plasma_frequency_eV": 1.51, "highest_plasma_frequency_eV": 3.11, "resistivity_times_mean_free_path_along_best_axis_1e-16_ohm_m2": 13.5, "resistivity_times_mean_free_path_along_worst_axis_1e-16_ohm_m2": 64.9}, "ground_state": {"method": "r²SCAN", "program": "dft", "energy_above_hull_meV_per_atom": 46, "magnetic_order": "antiferromagnetic"}, "notes_on_the_results": {"notes": ["The plasma frequency is 3.11 eV along a, 2.22 along c and 1.51 along b, with a root mean square of 2.37. On their own k-mesh, these sums have 0.48 states per eV and atom at the Fermi level.", "The resistivity times λ is 13.5 × 10⁻¹⁶ Ω m² along a, 27.2 along c and 64.9 along b, with a harmonic mean of 23.7.", "The remaining notes are on the crystal's structure and ground state.", "Each spin is spread over several atoms or lies between them. The spin density's absolute value adds up to 1.06 μB per formula unit, and the moments within atomic spheres, without their signs, to 0.37. The state that counts as parallel spins has a net moment of 0.41 μB per formula unit. DFT often gives a metal weak moments that the real one lacks, so this one's may not be real.", "Another opposed order of its spins, which wasn't relaxed, may lie as low, and would have somewhat different moments and bands."]}, "run_times": {"this_property": ["r²SCAN single point with band energies (20 atoms, 288 k-points, bands at 50 k-points, spin-polarised): 3.8 min on 4 vCPUs (Intel Xeon).", "r²SCAN single point with band energies, 4 runs (20 atoms, 288 k-points, spin-polarised): from 45 s (bands at 132 k-points) to 7.2 min (bands at 320 k-points) on 16 vCPUs (Intel Xeon), summing to 12 min.", "BoltzTraP2, band interpolation and Boltzmann transport, 3 runs (20 atoms, 20 bands): from 5 s (50 irreducible k-points) to 7 s (308 irreducible k-points) on 4 vCPUs (AMD EPYC), summing to 18 s.", "Together these used 3.4 vCPU-hours."]}}